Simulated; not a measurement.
{"material": "Si₀.₁₈₇₅Ge₀.₇₅Sn₀.₀₆₂₅/Ge on Ge(001)", "family": "junctions of silicon, germanium and tin", "design": {"substrate": "Ge", "face": "001", "first": "Si0.1875Ge0.75Sn0.0625", "second": "Ge"}, "junction": "Si₀.₁₈₇₅Ge₀.₇₅Sn₀.₀₆₂₅/Ge on Ge(001)", "substrate": "Ge", "face": "001", "method": "VASP. Each layer is strained to the substrate's lattice and relaxed in r²SCAN+rVV10. Its band edges are HSE06's, plus the shift that spin–orbit coupling gives the valence edge in r²SCAN. A superlattice of the two, relaxed in r²SCAN, lines them up. An alloy's conduction edge is the centre of its lowest unfolded valley. Its valence edge comes from the centre of its cell's three top levels, split again by the standard three-band formula, with its parents' calculated splitting under this strain and the cell's own strength of spin–orbit coupling.", "check_against_measurements": {"summary": "Against 19 measured junctions on (001), the barrier for holes missed by 0.10 eV on average, which passed narrowly. Most were measured by only one laboratory each, 17 have pure silicon as one side, and only three differ in tin, by up to 10%. The four barriers for electrons all join silicon to alloys with at most 35% germanium, so those in germanium-rich or tin alloys are unchecked, as are junctions of germanium with its tin alloys, the (110) face and the gaps.", "properties": {"barrier for holes": {"bar": "met", "least_change_taken_as_resolved": "0.2 eV"}, "barrier for electrons": {"bar": "missed, with only four measured junctions against the six needed, though those were 0.05 eV off on average", "least_change_taken_as_resolved": "0.2 eV"}}}, "limits": "The atoms are at rest and the interfaces abrupt. Each layer is taken as coherent and uniform, whether or not it could be grown so. This method's gaps are mostly too small, by up to about 0.3 eV in cubic III–V compounds, 0.5 in cubic II–VI ones and 0.9 in ZnO, so it can close a narrow gap that is really open. Against the centre of the top levels in cells of 256 atoms, in r²SCAN without spin–orbit coupling, an alloy's valence edge was mostly within 0.04 eV, but up to 0.12 too low in alloys of very unlike anions, whose highest, partly localised level lay up to 0.18 above it. The small cell also mixes the valleys, so the conduction edge can lie 0.3 eV above the cell's lowest level, and is then uncertain by about 0.1.", "definition": "A barrier is the step in energy that a carrier meets in passing from the first layer into the second, as the mean of the superlattice's two interfaces. For electrons it is the second layer's conduction edge less the first's, and for holes the first layer's valence edge less the second's.", "barriers_eV": {"HSE06": {"electrons": -0.037, "holes": -0.06}, "HSE06 with spin–orbit coupling": {"electrons": -0.037, "holes": -0.062}}, "alignment_as_calculated": "of type I, with both carriers in the second layer, though its smaller barrier is near enough to zero for the method's error to change the type", "first_layer": {"material": "Si0.1875Ge0.75Sn0.0625", "cell": "one special quasirandom structure of 32 atoms", "unstrained_a_by_Vegards_law_A": 5.664, "mean_strain_in_plane_percent": -0.25, "strain_along_growth_axis_percent": 0.11, "mean_tensile_stress_in_plane_GPa": -0.3, "mean_bond_lengths_A": {"Ge–Ge": 2.449, "Ge–Sn": 2.578, "Si–Ge": 2.41, "Si–Si": 2.377, "Si–Sn": 2.541}, "band_gap_eV": {"HSE06": 0.909, "HSE06 with spin–orbit coupling": 0.815}, "HSE06_valleys_above_conduction_edge_eV": {"L": [0.02, 0.04, 0.03, 0.0], "Δ": [0.06, 0.06, 0.07], "X": [0.17, 0.16, 0.15], "Γ": [0.29]}, "splitting_of_top_two_valence_bands_from_its_parents_under_this_strain_eV": 0.024, "small_cells_own_highest_level_above_the_valence_edge_eV": 0.015, "structure_before_relaxing": {"cell_A": [[7.99, 0.0, 0.0], [0.0, 7.99, 0.0], [0.0, 0.0, 11.354]], "symbols": ["Ge", "Ge", "Ge", "Ge", "Ge", "Ge", "Ge", "Si", "Ge", "Ge", "Ge", "Ge", "Ge", "Ge", "Si", "Ge", "Ge", "Sn", "Ge", "Ge", "Ge", "Ge", "Sn", "Ge", "Si", "Si", "Si", "Ge", "Ge", "Ge", "Si", "Ge"], "positions_A": [[0.0, 0.0, 0.71], [1.998, 0.0, 2.129], [1.998, 1.998, 3.548], [0.0, 1.998, 4.968], [0.0, 0.0, 6.387], [1.998, 0.0, 7.806], [1.998, 1.998, 9.225], [0.0, 1.998, 10.645], [0.0, 3.995, 0.71], [1.998, 3.995, 2.129], [1.998, 5.993, 3.548], [0.0, 5.993, 4.968], [0.0, 3.995, 6.387], [1.998, 3.995, 7.806], [1.998, 5.993, 9.225], [0.0, 5.993, 10.645], [3.995, 0.0, 0.71], [5.993, 0.0, 2.129], [5.993, 1.998, 3.548], [3.995, 1.998, 4.968], [3.995, 0.0, 6.387], [5.993, 0.0, 7.806], [5.993, 1.998, 9.225], [3.995, 1.998, 10.645], [3.995, 3.995, 0.71], [5.993, 3.995, 2.129], [5.993, 5.993, 3.548], [3.995, 5.993, 4.968], [3.995, 3.995, 6.387], [5.993, 3.995, 7.806], [5.993, 5.993, 9.225], [3.995, 5.993, 10.645]]}, "structure_after_relaxing": {"cell_A": [[7.99, 0.0, 0.0], [0.0, 7.99, 0.0], [0.0, 0.0, 11.341]], "symbols": ["Ge", "Ge", "Ge", "Ge", "Ge", "Ge", "Ge", "Si", "Ge", "Ge", "Ge", "Ge", "Ge", "Ge", "Si", "Ge", "Ge", "Sn", "Ge", "Ge", "Ge", "Ge", "Sn", "Ge", "Si", "Si", "Si", "Ge", "Ge", "Ge", "Si", "Ge"], "positions_A": [[0.098, 0.0, 0.625], [1.995, -0.018, 2.13], [2.002, 2.004, 3.536], [0.01, 2.021, 4.984], [0.005, -0.03, 6.358], [1.997, -0.028, 7.827], [1.977, 2.026, 9.234], [0.097, 2.019, 10.699], [-0.012, 3.997, 0.729], [2.022, 4.015, 2.114], [1.996, 5.986, 3.532], [-0.002, 5.965, 4.927], [0.027, 4.021, 6.387], [1.993, 4.027, 7.823], [2.002, 5.971, 9.206], [0.011, 5.972, 10.566], [3.904, -0.027, 0.649], [6.001, -0.019, 2.136], [5.987, 2.117, 3.592], [3.984, 2.016, 4.992], [3.987, -0.027, 6.363], [5.99, -0.111, 7.755], [6.012, 1.998, 9.242], [3.903, 2.047, 10.722], [4.009, 4.023, 0.749], [5.97, 4.021, 2.125], [5.991, 5.875, 3.582], [3.994, 5.97, 4.933], [3.966, 4.018, 6.392], [5.994, 4.1, 7.75], [5.99, 5.986, 9.207], [3.985, 5.946, 10.59]]}}, "second_layer": {"material": "Ge", "cell": "four atoms", "unstrained_a_by_Vegards_law_A": 5.65, "mean_strain_in_plane_percent": 0.0, "strain_along_growth_axis_percent": 0.0, "mean_tensile_stress_in_plane_GPa": -0.0, "mean_bond_lengths_A": {"Ge–Ge": 2.447}, "band_gap_eV": {"HSE06": 0.812, "HSE06 with spin–orbit coupling": 0.716}, "HSE06_valleys_above_conduction_edge_eV": {"L": [-0.0, -0.0, 0.0, 0.0], "Γ": [0.09], "Δ": [0.24, 0.24, 0.24], "X": [0.44, 0.44, 0.44]}, "r2SCAN_splitting_of_top_two_valence_bands_eV": 0.0, "structure_before_relaxing": {"cell_A": [[3.995, 0.0, 0.0], [0.0, 3.995, 0.0], [0.0, 0.0, 5.65]], "symbols": ["Ge", "Ge", "Ge", "Ge"], "positions_A": [[0.0, 0.0, 0.706], [1.998, 0.0, 2.119], [1.998, 1.998, 3.531], [0.0, 1.998, 4.944]]}, "structure_after_relaxing": {"cell_A": [[3.995, 0.0, 0.0], [0.0, 3.995, 0.0], [0.0, 0.0, 5.65]], "symbols": ["Ge", "Ge", "Ge", "Ge"], "positions_A": [[0.0, 0.0, 0.706], [1.998, 0.0, 2.119], [1.998, 1.998, 3.531], [0.0, 1.998, 4.944]]}}, "superlattice_before_relaxing": {"cell_A": [[7.99, 0.0, 0.0], [0.0, 7.99, 0.0], [0.0, 0.0, 33.961]], "symbols": ["Ge", "Ge", "Ge", "Ge", "Ge", "Ge", "Ge", "Si", "Ge", "Ge", "Ge", "Ge", "Ge", "Ge", "Si", "Ge", "Ge", "Sn", "Ge", "Ge", "Ge", "Ge", "Sn", "Ge", "Si", "Si", "Si", "Ge", "Ge", "Ge", "Si", "Ge", "Ge", "Ge", "Ge", "Ge", "Ge", "Ge", "Ge", "Ge", "Ge", "Sn", "Ge", "Ge", "Si", "Si", "Si", "Ge", "Ge", "Ge", "Ge", "Ge", "Ge", "Ge", "Ge", "Ge", "Ge", "Ge", "Ge", "Ge", "Ge", "Ge", "Ge", "Ge", "Ge", "Ge", "Ge", "Ge", "Ge", "Ge", "Ge", "Ge", "Ge", "Ge", "Ge", "Ge", "Ge", "Ge", "Ge", "Ge", "Ge", "Ge", "Ge", "Ge", "Ge", "Ge", "Ge", "Ge", "Ge", "Ge", "Ge", "Ge", "Ge", "Ge", "Ge", "Ge"], "positions_A": [[0.098, 0.0, 0.625], [1.995, 7.972, 2.13], [2.002, 2.004, 3.536], [0.01, 2.021, 4.984], [0.005, 7.961, 6.358], [1.997, 7.963, 7.827], [1.977, 2.026, 9.234], [0.097, 2.019, 10.699], [7.978, 3.997, 0.729], [2.022, 4.015, 2.114], [1.996, 5.986, 3.532], [7.988, 5.965, 4.927], [0.027, 4.021, 6.387], [1.993, 4.027, 7.823], [2.002, 5.971, 9.206], [0.011, 5.972, 10.566], [3.904, 7.964, 0.649], [6.001, 7.971, 2.136], [5.987, 2.117, 3.592], [3.984, 2.016, 4.992], [3.987, 7.964, 6.363], [5.99, 7.88, 7.755], [6.012, 1.998, 9.242], [3.903, 2.047, 10.722], [4.009, 4.023, 0.749], [5.97, 4.021, 2.125], [5.991, 5.875, 3.582], [3.994, 5.97, 4.933], [3.966, 4.018, 6.392], [5.994, 4.1, 7.75], [5.99, 5.986, 9.207], [3.985, 5.946, 10.59], [0.098, 0.0, 11.966], [1.995, 7.972, 13.471], [2.002, 2.004, 14.877], [0.01, 2.021, 16.325], [7.978, 3.997, 12.07], [2.022, 4.015, 13.455], [1.996, 5.986, 14.873], [7.988, 5.965, 16.268], [3.904, 7.964, 11.989], [6.001, 7.971, 13.477], [5.987, 2.117, 14.933], [3.984, 2.016, 16.332], [4.009, 4.023, 12.09], [5.97, 4.021, 13.465], [5.991, 5.875, 14.923], [3.994, 5.97, 16.274], [7.99, 7.99, 17.718], [1.998, 7.99, 19.13], [1.998, 1.998, 20.543], [7.99, 1.998, 21.955], [7.99, 7.99, 23.368], [1.998, 7.99, 24.78], [1.998, 1.998, 26.193], [7.99, 1.998, 27.605], [7.99, 7.99, 29.018], [1.998, 7.99, 30.43], [1.998, 1.998, 31.843], [7.99, 1.998, 33.255], [7.99, 3.995, 17.718], [1.998, 3.995, 19.13], [1.998, 5.993, 20.543], [7.99, 5.993, 21.955], [7.99, 3.995, 23.368], [1.998, 3.995, 24.78], [1.998, 5.993, 26.193], [7.99, 5.993, 27.605], [7.99, 3.995, 29.018], [1.998, 3.995, 30.43], [1.998, 5.993, 31.843], [7.99, 5.993, 33.255], [3.995, 7.99, 17.718], [5.993, 7.99, 19.13], [5.993, 1.998, 20.543], [3.995, 1.998, 21.955], [3.995, 7.99, 23.368], [5.993, 7.99, 24.78], [5.993, 1.998, 26.193], [3.995, 1.998, 27.605], [3.995, 7.99, 29.018], [5.993, 7.99, 30.43], [5.993, 1.998, 31.843], [3.995, 1.998, 33.255], [3.995, 3.995, 17.718], [5.993, 3.995, 19.13], [5.993, 5.993, 20.543], [3.995, 5.993, 21.955], [3.995, 3.995, 23.368], [5.993, 3.995, 24.78], [5.993, 5.993, 26.193], [3.995, 5.993, 27.605], [3.995, 3.995, 29.018], [5.993, 3.995, 30.43], [5.993, 5.993, 31.843], [3.995, 5.993, 33.255]]}, "superlattice_after_relaxing": {"cell_A": [[7.99, 0.0, 0.0], [0.0, 7.99, 0.0], [0.0, 0.0, 33.961]], "symbols": ["Ge", "Ge", "Ge", "Ge", "Ge", "Ge", "Ge", "Si", "Ge", "Ge", "Ge", "Ge", "Ge", "Ge", "Si", "Ge", "Ge", "Sn", "Ge", "Ge", "Ge", "Ge", "Sn", "Ge", "Si", "Si", "Si", "Ge", "Ge", "Ge", "Si", "Ge", "Ge", "Ge", "Ge", "Ge", "Ge", "Ge", "Ge", "Ge", "Ge", "Sn", "Ge", "Ge", "Si", "Si", "Si", "Ge", "Ge", "Ge", "Ge", "Ge", "Ge", "Ge", "Ge", "Ge", "Ge", "Ge", "Ge", "Ge", "Ge", "Ge", "Ge", "Ge", "Ge", "Ge", "Ge", "Ge", "Ge", "Ge", "Ge", "Ge", "Ge", "Ge", "Ge", "Ge", "Ge", "Ge", "Ge", "Ge", "Ge", "Ge", "Ge", "Ge", "Ge", "Ge", "Ge", "Ge", "Ge", "Ge", "Ge", "Ge", "Ge", "Ge", "Ge", "Ge"], "positions_A": [[0.078, 0.005, 0.64], [1.999, 8.003, 2.113], [2.001, 2.003, 3.554], [0.01, 2.02, 4.999], [0.008, 7.955, 6.361], [1.995, 7.962, 7.835], [1.974, 2.025, 9.242], [0.099, 2.018, 10.707], [7.953, 3.996, 0.756], [2.025, 3.982, 2.102], [2.001, 5.987, 3.497], [7.997, 5.965, 4.918], [0.03, 4.026, 6.391], [1.991, 4.028, 7.833], [2.0, 5.972, 9.211], [0.01, 5.974, 10.565], [3.918, 7.995, 0.64], [5.992, 7.971, 2.161], [5.985, 2.117, 3.615], [3.981, 2.015, 5.008], [3.981, 7.961, 6.371], [5.99, 7.876, 7.757], [6.013, 1.997, 9.246], [3.9, 2.047, 10.729], [4.028, 3.995, 0.753], [5.962, 4.019, 2.155], [5.982, 5.874, 3.601], [3.982, 5.97, 4.936], [3.961, 4.021, 6.401], [5.994, 4.103, 7.753], [5.988, 5.986, 9.209], [3.984, 5.948, 10.589], [0.101, -0.004, 11.97], [1.995, 7.96, 13.48], [2.004, 2.008, 14.854], [0.012, 2.03, 16.291], [7.98, 4.003, 12.069], [2.023, 4.028, 13.457], [1.995, 5.983, 14.909], [7.964, 5.956, 16.295], [3.901, 7.959, 11.994], [6.002, 7.967, 13.478], [5.987, 2.127, 14.911], [3.983, 2.022, 16.303], [4.006, 4.03, 12.088], [5.97, 4.027, 13.452], [5.994, 5.868, 14.919], [4.021, 5.964, 16.293], [7.974, 7.989, 17.673], [1.996, 7.983, 19.086], [1.998, 1.981, 20.529], [7.993, 1.991, 21.946], [7.991, 7.99, 23.364], [1.998, 7.99, 24.775], [1.998, 1.995, 26.19], [7.989, 1.991, 27.605], [7.995, 7.991, 29.038], [2.006, 7.993, 30.462], [2.005, 2.04, 31.841], [7.994, 2.029, 33.248], [8.009, 3.993, 17.743], [1.999, 4.0, 19.158], [1.998, 6.008, 20.54], [7.99, 5.998, 21.949], [7.993, 3.994, 23.356], [1.998, 3.995, 24.776], [1.998, 5.994, 26.19], [7.99, 6.0, 27.605], [7.982, 3.995, 29.004], [2.0, 3.995, 30.389], [2.004, 5.954, 31.834], [8.003, 5.967, 33.25], [4.012, 7.986, 17.683], [5.996, 7.993, 19.115], [5.993, 1.993, 20.538], [3.994, 1.99, 21.947], [3.997, 7.99, 23.365], [5.994, 7.991, 24.773], [5.995, 1.993, 26.187], [3.998, 1.993, 27.6], [3.993, 7.991, 29.025], [5.987, 7.99, 30.445], [5.987, 2.006, 31.85], [3.993, 2.054, 33.274], [3.979, 3.996, 17.74], [5.993, 3.989, 19.13], [5.995, 5.995, 20.531], [3.998, 5.998, 21.948], [3.994, 3.994, 23.357], [5.995, 3.994, 24.773], [5.995, 5.997, 26.186], [3.998, 5.998, 27.6], [4.005, 3.996, 29.001], [5.993, 3.997, 30.429], [5.988, 5.986, 31.857], [3.984, 5.94, 33.275]]}, "run_times": ["r²SCAN+rVV10 relaxation of a strained layer in VASP, 2 runs (4 to 32 atoms): 76 to 1,732 s each on 16 vCPUs (AMD EPYC, Intel Xeon).", "r²SCAN and HSE06 levels of a strained layer in VASP, 2 runs (4 to 32 atoms): 237 to 3,240 s each on 16 vCPUs (AMD EPYC, Intel Xeon).", "r²SCAN levels of a strained layer, without and with spin–orbit coupling, in VASP, 2 runs (4 to 32 atoms): 44 to 937 s each on 16 vCPUs (AMD EPYC).", "r²SCAN relaxation of the superlattice in VASP (96 atoms): 867 s on 60 vCPUs (AMD EPYC)."]}